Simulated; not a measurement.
{"formula": "La4BCl4", "space_group": "C2/m", "property": "plasma frequency and Fermi velocity", "method": {"name": "r²SCAN+rVV10", "program": "The DFT code and BoltzTraP2 26.3.1", "known_error": "In our tests on 28 metals, its plasma frequencies missed the measured ones by 13% in the median and were mostly too high, most of all in the magnets Fe and FeSn, at 1.7 and 2.6 times the measured."}, "notes": ["BoltzTraP2 interpolated the bands from 239 irreducible k-points. The sums over the Fermi surface are at 300 K, without spin–orbit coupling. The plasma frequency is Drude's, unscreened. All electrons are taken to have one mean free path λ, which isn't calculated. Correlations that make electrons heavier are left out."], "structure": {"cell": {"a": 13.286, "b": 4.1, "c": 10.333, "beta": 120.82}, "sites": [["La", "4i", 0.1857, 0, 0.2782], ["La", "4i", 0.4025, 0, 0.0778], ["B", "2a", 0, 0, 0], ["Cl", "4i", 0.1794, 0, 0.77], ["Cl", "4i", 0.4035, 0, 0.6005]], "relaxed_in": "r²SCAN+rVV10", "starting_structure": "a calculated one from the Alexandria database"}, "values": {"plasma_frequency_eV": 2.23, "rms_fermi_velocity_1e5_m_per_s": 3.48, "resistivity_times_mean_free_path_1e-16_ohm_m2": 35.6, "lowest_plasma_frequency_eV": 1.45, "highest_plasma_frequency_eV": 3.11, "resistivity_times_mean_free_path_along_best_axis_1e-16_ohm_m2": 18.5, "resistivity_times_mean_free_path_along_worst_axis_1e-16_ohm_m2": 80.5}, "ground_state": {"method": "r²SCAN+rVV10", "program": "dft", "energy_above_hull_meV_per_atom": 8, "magnetic_order": "none"}, "notes_on_the_results": {"notes": ["The plasma frequency is 3.11 eV at 2° from a, 1.79 along b and 1.45 at 2° from the normal to the ab plane, with a root mean square of 2.23. On their own k-mesh, these sums have 0.42 states per eV and atom at the Fermi level.", "The resistivity times λ is 18.5 × 10⁻¹⁶ Ω m² at 2° from a, 56.3 along b and 80.5 at 2° from the normal to the ab plane, with a harmonic mean of 35.6."]}, "run_times": {"this_property": ["r²SCAN+rVV10 single point with band energies, 3 runs (9 atoms, 200 k-points): from 7 s (bands at 88 k-points) to 19 s (bands at 239 k-points) on 16 vCPUs, summing to 37 s.", "BoltzTraP2, band interpolation and Boltzmann transport, 2 runs (9 atoms, 4 bands): 3 s (88 irreducible k-points) and 4 s (239 irreducible k-points) on 4 vCPUs (AMD EPYC).", "Together these used 10 vCPU-minutes."]}}